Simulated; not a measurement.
{"formula": "RbUO3Cl", "space_group": "P2_1/m", "property": "effective masses", "method": {"name": "r²SCAN without spin–orbit coupling or phonons, as the bare bands' conductivity masses, averaged over each edge's carriers at 300 K", "program": "The DFT code and BoltzTraP2 26.3.1"}, "notes": ["A carrier's mass is the harmonic mean over directions.", "The distance to the next band is the least at one k-point, among the states within 0.1 eV of the edge.", "Values are capped at 50 mₑ. A heavier mass is only rough, and the interpolation's noise can make it far too light.", "In reality an actinide's 5f bands are much changed by spin–orbit coupling and by correlation, which are left out, so the figures for any edge that is made of them are only a rough guide.", "Coordinates of k are in the reciprocal axes of the conventional cell.", "The remaining notes are on the crystal's structure and ground state.", "Where empty 5f levels set the gap, that in r²SCAN can be far narrower than a hybrid functional's, and we haven't tested it against measurement.", "With spin–orbit coupling a gap in r²SCAN is usually too narrow, so it needn't be nearer the real one than the gap without."], "caution": "Some of these results are doubtful; see the notes after them.", "values": {"electron_mass_mₑ": 23, "electron_masses_by_direction_mₑ": {"along b": 7.8, "at 7° from [101]": "over 50", "at 16° from [10−1]": "over 50"}, "electron_density_of_states_mass_mₑ": 21, "effective_density_of_conduction_states_at_300_K_per_cm3": 2.4e+21, "conduction_bottom_at": "zone-boundary point k = (0.5, 0, −0.5)", "distance_to_the_next_conduction_band_eV": 0.0, "hole_mass_mₑ": 5.3, "hole_masses_by_direction_mₑ": {"along b": 2.6, "along a": 6.0, "normal to the ab plane": "over 50"}, "hole_density_of_states_mass_mₑ": 5.7, "effective_density_of_valence_states_at_300_K_per_cm3": 3.5e+20, "valence_top_at": "zone-boundary point k = (0, 0, 0.5)", "distance_to_the_next_valence_band_eV": 0.26}, "structure": {"cell": {"a": 7.4, "b": 4.121, "c": 8.642, "beta": 104.7}, "sites": [["Rb", "2e", 0.1429, 0.25, 0.249], ["U", "2e", 0.3813, 0.25, 0.8252], ["O", "2e", 0.1594, 0.25, 0.8821], ["O", "2e", 0.5517, 0.25, 0.0845], ["O", "2e", 0.5918, 0.25, 0.7542], ["Cl", "2e", 0.78, 0.25, 0.4196]], "relaxed_in": "r²SCAN", "starting_structure": "a measured one from the Crystallography Open Database"}, "ground_state": {"method": "r²SCAN", "program": "dft", "energy_above_hull_meV_per_atom": 0, "magnetic_order": "none"}, "notes_on_the_results": {"notes": ["The conduction band comes within 0.02 eV of its bottom at the zone-boundary point k = (0, 0, 0.5) too.", "Electrons, whose edge lies at the zone-boundary point k = (0.5, 0, −0.5): 7.83 mₑ along b, 1900 at 7° from [101] and 6500 at 16° from [10−1], with a harmonic mean of 23.4. Their band comes within 0.02 eV of that edge at the zone-boundary point k = (0, 0, 0.5), where the gap counts as direct. Their density-of-states mass, with all bands and valleys, is 21.1 mₑ. At the edge's own wavevector, the next band lies 0.07 eV higher. Among the states within 0.1 eV of the edge, that vertical distance falls to zero.", "Holes, whose edge lies at the zone-boundary point k = (0, 0, 0.5): 2.56 mₑ along b, 6.02 along a and 98 normal to the ab plane, with a harmonic mean of 5.29. Their density-of-states mass, with all bands and valleys, is 5.75 mₑ. At the edge's own wavevector, the next band lies 0.35 eV lower. Among the states within 0.1 eV of the edge, that vertical distance falls to about 0.26 eV.", "HSE06 puts a band edge in another valley, so the masses may differ from these.", "With spin–orbit coupling the valence top is at Γ, so the holes' masses may differ from these."], "on_the_method": {"known_error": "We have no test on bands as narrow as its electrons' and holes', whose masses depend strongly on the functional, and whose real carriers often hop as small polarons."}}, "run_times": {"this_property": ["r²SCAN single point with band energies (12 atoms, 36 k-points, bands at 63 k-points): 19 s on 4 vCPUs (AMD EPYC).", "r²SCAN single point with band energies, 3 runs (12 atoms, 36 k-points): from 13 s (bands at 180 k-points) to 28 s (bands at 320 k-points) on 16 vCPUs, summing to 59 s.", "BoltzTraP2, band interpolation and Boltzmann transport (12 atoms, 9 bands, 211 irreducible k-points): 4 s on 4 vCPUs (AMD EPYC).", "Together these used 17 vCPU-minutes."]}}